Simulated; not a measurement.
{"film": "amorphous Ta₂O₅", "guest": "Ba", "charge": "+2", "method": "Plane-wave PAW DFT in our DFT code, at Γ, in fixed periodic cells with one added atom of the guest. Many starts were proposed by a learned potential, and r²SCAN found every structure here, with a cutoff of 330 eV, coarse grids and a held total spin. Energies are single points at those structures, with a free spin and the program's search for lower electronic states, in r²SCAN, r²SCAN+rVV10 and PBEsol at 570 eV, and in HSE06 and DD-PBE0 at 510 eV. (The cutoffs are smooth, and the program's warnings quote their upper ends, 10% higher.) Another method may prefer another site, spin or path than r²SCAN's. DD-PBE0 is PBE0 with 1/ε∞ of exact exchange, here 0.23. A full shell with a wide gap was tested for a magnetic state only in r²SCAN. There is no spin–orbit coupling, and no thermal or zero-point term. A cell's highest filled and lowest empty Kohn–Sham levels are given where they lie at the guest, shifted for its images, which can put them outside the gap.", "cells": "The film is modelled by 6 periodic cells, with no surface, which were chosen from 8 for a low energy and a wide gap. First the learned potential PET-MAD-S 1.6 quenched them from the melt at a median rate of about 70 K/ps, with springs to keep hot anions from pairing. r²SCAN, in an earlier build of our DFT code, then aged each by keeping whichever of over 100 local disturbances lowered it, and r²SCAN+rVV10 relaxed it to zero stress. This record uses 3 of them.", "check_against_measurements": "This film and charge haven't been checked. In the method's main check, which it missed, singly charged ions' barriers in SiO₂ and As₂Se₃ were about a quarter too low. Six looser comparisons were from 56% too low to 31% too high, and four disputed or doubtful measurements were missed by factors of 2 to 9.", "known_errors": "Cells' barriers scatter by a median 21% of their mean. A missed chain leaves a barrier too high, and a missed site too low. Searched twice as hard from another seed, 11 barriers under 2.8 eV moved by a mean of 7% (37% at worst). Higher ones are usually too high: 11 moved by a mean of 12% (39% at worst), mostly downwards. The RPA, at r²SCAN's structures, differed from 113 full shells' barriers by a mean of 4%, and VASP's r²SCAN from 14 barriers by 1%. In cells four times as large, 9 barriers at charge +1 moved by a mean of 1.4%, and 3 other saddles weren't found again. Real films have rarer and deeper traps, and other defects, than a few small cells do.", "film_alone": {"atoms_in_a_cell": {"O": 75, "Ta": 30}, "density_g_per_cm3": 7.82, "r²SCAN_permittivity_at_Γ_as_a_median_of_three_cells": {"static": 22.33, "optical": 4.35}, "gap_at_Γ_eV": {"r²SCAN": 3.74, "r²SCAN+rVV10": 3.73, "PBEsol": 3.27, "HSE06": 4.81, "DD-PBE0": 5.39}}, "definitions": "A cell's barrier is the highest top on the lowest chain of hops found that takes the guest from its lowest site to a site at least 10 Å away, and counts from the lowest site. The search, in r²SCAN, pulled the guest from the low sites in many directions, ran elastic bands between some of them, converged the saddles that mattered, and relaxed to both sides of each. The other methods were run only at the first site and r²SCAN's one or two highest tops, so they can miss their own highest. It's that atom's own barrier, with no field and no other defect. The charge is the whole cell's, and the barrier has no correction for its images. The film's strain energy is that of its atoms as they stand, with the guest taken away, over the untouched film. Its lasting change compares the last site with the first, each emptied and relaxed. Two of the film's atoms count as bonded up to 0.33 Å over their covalent radii's sum, unless both are Si, Ge, B or P and they share two or more N, O or C neighbours. A bond is listed as broken or made only if their distance also changes by over 0.5 Å, and a metal's contacts with metals, Si or Ge aren't listed.", "this_charge's_mean_energy_over_the_stablest_at_mid-gap_eV": {"r²SCAN": 0.0, "HSE06": 0.0}, "mean_barrier_eV": {"r²SCAN": 3.82, "r²SCAN+rVV10": 3.81, "PBEsol": 3.35, "HSE06": 3.78, "DD-PBE0": 3.78}, "methods_spread_percent_of_r²SCAN's": 12, "methods_agree_on_the_cells'_order": true, "rates": {"about": "log₁₀ of the rate a second of such a move, from each method's mean barrier, with an assumed prefactor of 10¹³ a second, no field, and the film and the charge unchanged. An error of 0.2 eV is 1.5 powers of ten at 400 °C.", "100 °C": {"r²SCAN": -38.6, "r²SCAN+rVV10": -38.5, "PBEsol": -32.2, "HSE06": -38.1, "DD-PBE0": -38.1, "r²SCAN's_slowest_and_fastest_cells": [-48.7, -23.8]}, "400 °C": {"r²SCAN": -15.6, "r²SCAN+rVV10": -15.5, "PBEsol": -12.1, "HSE06": -15.3, "DD-PBE0": -15.3, "r²SCAN's_slowest_and_fastest_cells": [-21.2, -7.4]}}, "by_cell": {"cell 1": {"search": "3 paths that a learned potential proposed, 387 pulls and 26 bands met 86 sites and 25 converged saddles, in 13,685 force calls, of which the last 4,760 gained little or nothing.", "barrier_eV": {"r²SCAN": 4.15, "r²SCAN+rVV10": 4.16, "PBEsol": 3.59, "HSE06": 4.07, "DD-PBE0": 4.08}, "r²SCAN": {"lowest_site": {"film's_bonds_changed": {"broken": {"Ta–O": 4}, "made": {"Ta–O": 5}}, "neighbours_Å": "O 2.60, O 2.69, O 2.82, O 2.89, O 2.93, O 3.05, O 3.06, O 3.11, O 3.15, O 3.26, O 3.27, O 3.38", "guest's_Bader_charge_e": 1.68, "cell's_moment_μB": 0, "film's_strain_energy_eV": 0.91, "atoms_within_3.6_Å_of_the_guest_xyz": "O 0.80 2.45 0.29; O 2.49 -1.02 -0.08; O 1.62 0.53 -2.25; O -2.36 0.31 -1.65; O -1.54 -2.16 -1.25; O -0.88 2.33 -1.76; O 1.22 -1.34 2.46; O -0.13 1.31 2.82; O 1.18 -2.13 -2.00; O 2.35 0.93 2.06; O -1.80 2.49 1.13; O -0.68 -2.74 1.86; O -2.91 -1.92 0.71"}, "highest_top": {"distance_from_the_lowest_site_Å": 2.6, "film's_bonds_changed_since_then": "none", "neighbours_Å": "O 2.40, O 2.40, O 2.58, O 2.69, O 2.76, O 2.82, O 2.97, O 3.23, O 3.32", "guest's_Bader_charge_e": 1.58, "cell's_moment_μB": 0, "film's_strain_energy_eV": 2.84, "atoms_within_3.6_Å_of_the_guest_xyz": "O -0.15 -1.54 -1.83; O -0.93 1.06 1.95; O 2.09 0.67 1.36; O -2.53 0.80 -0.46; O -0.65 1.38 -2.29; O 2.40 -1.42 -0.42; O 0.66 -2.73 0.95; Ta 0.82 1.40 2.67; Ta -0.16 -0.21 -3.14; O 1.72 0.13 -2.72; O 0.66 -0.76 3.17; O -1.26 3.07 -0.08; Ta 1.23 -2.90 -1.14; Ta -2.68 1.92 1.16"}, "hops": [{"top_eV": 4.15, "neighbours_at_the_top_Å": "O 2.40, O 2.40, O 2.58, O 2.69, O 2.76, O 2.82, O 2.97, O 3.23, O 3.32", "next_site_eV": 0.75, "neighbours_there_Å": "O 2.61, O 2.61, O 2.66, O 2.70, O 2.79, O 2.91, O 2.95, O 3.00, O 3.18, O 3.26", "guest_moves_Å": 5.6, "film's_largest_move_Å": 0.5}, {"top_eV": 3.21, "neighbours_at_the_top_Å": "O 2.50, O 2.50, O 2.51, O 2.67, O 2.75, O 3.05, O 3.06, O 3.27", "next_site_eV": 1.15, "neighbours_there_Å": "O 2.60, O 2.67, O 2.67, O 2.76, O 2.81, O 2.89, O 2.95, O 2.95, O 2.97, O 3.16, O 3.31", "guest_moves_Å": 4.0, "film's_largest_move_Å": 1.0}, {"top_eV": 3.19, "top_is": "the highest point of a pull or a band, as no saddle converged", "neighbours_at_the_top_Å": "O 2.30, O 2.43, O 2.62, O 2.63, O 2.74, O 2.77, O 2.81, O 2.96, O 3.10, O 3.39", "next_site_eV": 1.17, "neighbours_there_Å": "O 2.60, O 2.64, O 2.72, O 2.73, O 2.81, O 2.87, O 2.89, O 2.92, O 3.00, O 3.20, O 3.22", "guest_moves_Å": 0.0, "film's_largest_move_Å": 0.5}, {"top_eV": 2.83, "neighbours_at_the_top_Å": "O 2.53, O 2.61, O 2.61, O 2.61, O 2.67, O 2.71, O 2.83, O 3.05, O 3.11", "next_site_eV": 2.58, "neighbours_there_Å": "O 2.53, O 2.57, O 2.67, O 2.71, O 2.73, O 2.74, O 2.84, O 2.89", "guest_moves_Å": 3.6, "film's_largest_move_Å": 1.5, "lesser_sites_passed": 1}], "film's_bonds_changed_at_the_end": {"broken": {"Ta–O": 3}, "made": {"Ta–O": 2}}, "lasting_change_in_the_film_eV": 0.0}}, "cell 2": {"search": "6 paths that a learned potential proposed, 225 pulls and 7 bands met 77 sites and 33 converged saddles, in 9,510 force calls, of which the last 4,866 gained little or nothing.", "barrier_eV": {"r²SCAN": 4.57, "r²SCAN+rVV10": 4.54, "PBEsol": 4.01, "HSE06": 4.58, "DD-PBE0": 4.57}, "r²SCAN": {"lowest_site": {"film's_bonds_changed": "none", "neighbours_Å": "O 2.56, O 2.56, O 2.67, O 2.67, O 2.71, O 2.79, O 2.89, O 3.12, O 3.12", "guest's_Bader_charge_e": 1.67, "cell's_moment_μB": 0, "film's_strain_energy_eV": 0.96, "atoms_within_3.6_Å_of_the_guest_xyz": "O -0.07 -2.38 0.94; O -2.16 1.11 -0.81; O 0.05 2.60 -0.60; O 2.39 1.17 0.30; O 0.95 -0.97 -2.34; O -2.28 -0.89 1.33; O 0.87 0.46 2.71; O -1.59 1.71 2.07; O 2.87 -1.04 -0.64; Ta 1.84 3.01 -0.02; O 1.08 2.84 1.92"}, "highest_top": {"distance_from_the_lowest_site_Å": 10.4, "film's_bonds_changed_since_then": {"broken": {"Ta–O": 2}, "made": {"Ta–O": 3}}, "neighbours_Å": "O 2.44, O 2.48, O 2.53, O 2.62, O 2.90, O 2.90, O 2.92, O 3.17, O 3.24", "guest's_Bader_charge_e": 1.57, "cell's_moment_μB": 0, "film's_strain_energy_eV": 3.41, "atoms_within_3.6_Å_of_the_guest_xyz": "O -0.22 -2.27 0.88; O -1.78 1.64 -0.56; O 2.27 -0.47 1.00; O 1.29 1.73 -1.48; O -2.32 -0.33 1.71; O -0.75 -2.02 -1.95; O 0.02 -0.43 2.89; Ta 2.88 1.22 -0.26; O 1.91 2.25 1.14; Ta -3.18 0.57 0.05; O -2.89 -1.33 -0.63; Ta 1.11 -2.00 2.40; Ta -1.38 -3.05 -0.47; O 3.15 -0.21 -1.47; O 0.09 -0.07 -3.57; Ta -0.62 3.23 -1.39; O -0.20 3.54 0.50"}, "hops": [{"top_eV": 3.19, "neighbours_at_the_top_Å": "O 2.38, O 2.46, O 2.52, O 2.56, O 2.73, O 3.02, O 3.22, O 3.37", "next_site_eV": 1.56, "neighbours_there_Å": "O 2.55, O 2.59, O 2.65, O 2.69, O 2.91, O 2.93, O 2.95, O 3.36", "guest_moves_Å": 5.6, "film's_largest_move_Å": 1.3}, {"top_eV": 3.97, "top_is": "the highest point of a pull or a band, as no saddle converged", "neighbours_at_the_top_Å": "O 2.43, O 2.43, O 2.49, O 2.52, O 2.53, O 2.82, O 3.26", "next_site_eV": 0.56, "neighbours_there_Å": "O 2.54, O 2.54, O 2.58, O 2.62, O 2.85, O 2.88, O 3.00, O 3.00, O 3.23, O 3.24", "guest_moves_Å": 1.1, "film's_largest_move_Å": 1.2}, {"top_eV": 4.04, "neighbours_at_the_top_Å": "O 2.47, O 2.48, O 2.50, O 2.57, O 2.79, O 2.99, O 3.01, O 3.02, O 3.19", "next_site_eV": 2.81, "neighbours_there_Å": "O 2.45, O 2.62, O 2.69, O 2.76, O 2.77, O 2.78, O 2.80, O 2.91, O 2.96, O 3.04", "guest_moves_Å": 3.2, "film's_largest_move_Å": 2.1, "lesser_sites_passed": 2}, {"top_eV": 4.57, "neighbours_at_the_top_Å": "O 2.44, O 2.48, O 2.53, O 2.62, O 2.90, O 2.90, O 2.92, O 3.17, O 3.24", "next_site_eV": 3.68, "neighbours_there_Å": "O 2.48, O 2.48, O 2.55, O 2.56, O 2.58, O 2.59, O 2.86, O 3.05, O 3.16, O 3.28", "guest_moves_Å": 2.3, "film's_largest_move_Å": 1.9}], "film's_bonds_changed_at_the_end": {"broken": {"Ta–O": 1}, "made": {"Ta–O": 2}}, "lasting_change_in_the_film_eV": 0.0}}, "cell 3": {"search": "136 pulls and 9 bands met 51 sites and 13 converged saddles, in 5,675 force calls, of which the last 3,603 gained little or nothing.", "barrier_eV": {"r²SCAN": 2.72, "r²SCAN+rVV10": 2.72, "PBEsol": 2.44, "HSE06": 2.68, "DD-PBE0": 2.69}, "r²SCAN": {"lowest_site": {"film's_bonds_changed": "none", "neighbours_Å": "O 2.56, O 2.71, O 2.75, O 2.84, O 2.86, O 2.91, O 2.92, O 3.08, O 3.13, O 3.26", "guest's_Bader_charge_e": 1.65, "cell's_moment_μB": 0, "film's_strain_energy_eV": 1.4, "atoms_within_3.6_Å_of_the_guest_xyz": "O 0.45 1.06 2.28; O -0.64 -1.69 -2.02; O -0.72 -2.63 0.38; O 2.18 -1.53 -0.99; O -1.37 1.71 -1.84; O 1.27 1.71 -1.99; O -1.58 2.34 0.73; O 0.67 -1.93 2.31; O -2.95 -0.96 -0.42; O 2.77 -0.16 1.72; Ta -2.14 -2.56 -1.08; Ta -0.59 2.62 2.27; Ta -0.12 1.33 -3.26; Ta 1.41 -0.53 3.21; Ta 1.10 -2.35 -2.49"}, "highest_top": {"distance_from_the_lowest_site_Å": 10.3, "film's_bonds_changed_since_then": "none", "neighbours_Å": "O 2.47, O 2.53, O 2.57, O 2.66, O 2.78, O 2.84, O 2.90, O 3.19, O 3.21, O 3.27", "guest's_Bader_charge_e": 1.58, "cell's_moment_μB": 0, "film's_strain_energy_eV": 2.51, "atoms_within_3.6_Å_of_the_guest_xyz": "O 1.52 -0.71 1.82; O 0.35 2.24 -1.11; O -1.39 -1.71 1.33; O 0.06 -0.41 -2.63; O -0.91 -2.41 -1.05; O -2.74 -0.23 -0.71; O 2.71 1.03 -0.19; Ta 0.25 1.51 -2.75; Ta -0.05 -1.46 2.82; O -0.98 0.17 3.03; O 2.42 -2.05 -0.48; O 0.54 2.89 1.44; Ta -2.60 -2.01 -0.12; Ta 2.05 2.76 0.28"}, "hops": [{"top_eV": 2.55, "neighbours_at_the_top_Å": "O 2.49, O 2.52, O 2.62, O 2.64, O 2.83, O 2.86, O 3.04, O 3.36", "next_site_eV": 0.52, "neighbours_there_Å": "O 2.60, O 2.67, O 2.71, O 2.74, O 2.77, O 2.77, O 2.80, O 2.83, O 2.86, O 2.94", "guest_moves_Å": 5.5, "film's_largest_move_Å": 0.6, "lesser_sites_passed": 3}, {"top_eV": 2.63, "neighbours_at_the_top_Å": "O 2.37, O 2.50, O 2.64, O 2.76, O 2.88, O 2.91, O 2.93, O 3.15", "next_site_eV": 0.83, "neighbours_there_Å": "O 2.51, O 2.61, O 2.65, O 2.66, O 2.66, O 2.75, O 2.79, O 3.06, O 3.27", "guest_moves_Å": 5.5, "film's_largest_move_Å": 0.4}, {"top_eV": 2.72, "neighbours_at_the_top_Å": "O 2.47, O 2.53, O 2.57, O 2.66, O 2.78, O 2.84, O 2.90, O 3.19, O 3.21, O 3.27", "next_site_eV": 1.56, "neighbours_there_Å": "O 2.55, O 2.60, O 2.60, O 2.61, O 2.67, O 2.80, O 2.84, O 2.94, O 3.00, O 3.26", "guest_moves_Å": 4.2, "film's_largest_move_Å": 1.1}], "film's_bonds_changed_at_the_end": {"broken": {"Ta–O": 3}, "made": {"Ta–O": 1}}, "lasting_change_in_the_film_eV": 0.0}}}, "doubts": ["Some of these results are doubtful; see the notes after them."], "notes_on_the_results": {"doubts": ["In cell 2 the guest leaves the film damaged, so a lower way probably exists, which may be a collective one."]}, "run_times": ["further relaxations at one charge, in r²SCAN at the searches' cutoff, in our DFT code, 3 runs (106 atoms): 53 to 58 s each on one H100.", "a stretch of the search for hops, in r²SCAN at the searches' cutoff, in our DFT code, 5 runs (106 atoms): 318 to 1,016 s each on one H100.", "searches for saddles and their ends with a learned potential, and not DFT, 4 runs (106 atoms): 498 to 630 s each on one shared H100.", "saddles from proposed paths, in r²SCAN at the searches' cutoff, in our DFT code, 2 runs (106 atoms): 29 to 201 s each on one H100.", "single points in r²SCAN, with the search for lower states, in our DFT code, 10 runs (105 to 106 atoms): 160 to 993 s each on 8 vCPUs (AMD EPYC 9755).", "single points in r²SCAN, then r²SCAN+rVV10, then PBEsol, with the search for lower states, in our DFT code, 7 runs (106 atoms): 189 to 242 s each on 8 vCPUs (AMD EPYC 9755).", "single points in HSE06, then DD-PBE0, with the search for lower states, in our DFT code, 7 runs (106 atoms): 17 to 29 s each on one H100.", "relaxations of the film with the guest taken out, in r²SCAN at the searches' cutoff, in our DFT code, 3 runs (105 atoms): 252 to 491 s each on 4 vCPUs (AMD EPYC 9755).", "bands that could complete a lower chain, in r²SCAN at the searches' cutoff, in our DFT code (106 atoms): 24 s on one H100."]}